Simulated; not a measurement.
{"formula": "AgCdSb", "space_group": "F-43m", "property": "Mössbauer parameters", "of": {"nucleus": "121Sb"}, "method": {"name": "r²SCAN+rVV10", "program": "dft", "known_error": "In our tests its isomer shifts missed 16 measured ones by 0.5 mm/s on average, and its quadrupole couplings missed 83 measured ones of various elements, three of them Sb's, by 10% in the median."}, "notes": ["The parameters are for atoms at rest. Velocities are for the γ ray of 37.13 keV.", "The isomer shift is against InSb, from the density at the nucleus by a straight line that is fitted to the measured shifts of 16 sites. In our tests that line put InSb itself at +0.47 mm/s, and not at zero. How well it ranks similar crystals hasn't been tested.", "The values leave out spin–orbit coupling."], "values": {"sites": {"Sb": {"isomer_shift_mm_per_s": -0.93, "quadrupole_coupling_mm_per_s": 0}}}, "structure": {"cell": {"a": 6.578}, "sites": [["Ag", "4a", 0, 0, 0], ["Cd", "4c", 0.25, 0.25, 0.25], ["Sb", "4d", 0.75, 0.75, 0.75]], "relaxed_in": "r²SCAN+rVV10", "starting_structure": "a calculated one from the Materials Project"}, "ground_state": {"method": "r²SCAN+rVV10", "program": "dft", "energy_above_hull_meV_per_atom": 70, "magnetic_order": "none"}, "notes_on_the_results": {"notes": ["By Löwdin's projections, Sb's valence shell holds 1.84 s and 4.15 p electrons. These counts move charge from anions to cations, so they compare only between sites with like neighbours, and to about 0.03 electron. In a few test crystals an s electron was worth about −19 mm/s of shift, and a p electron +1."]}, "run_times": {"this_property": ["r²SCAN+rVV10 single point with electric field gradients, 2 runs (3 atoms): 17 s (18×18×18 k-mesh) and 33 s (24×24×24 k-mesh) on 4 vCPUs (AMD EPYC).", "r²SCAN+rVV10 single point (3 atoms, 14×14×14 k-mesh): 14 s on 4 vCPUs (AMD EPYC).", "Together these used 4.3 vCPU-minutes."]}}